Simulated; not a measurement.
{"formula": "AgZnVO4", "space_group": "I-4", "property": "point defect", "of": {"defect": "Nd on Ag's site"}, "method": {"name": "r²SCAN supercell at one k-point, searched from several starting structures in PBEsol, corrected for its size, and set against HSE06's band edges, with the 4f electrons of Nd held in the core, as many as Nd³⁺ has", "program": "VASP 6.6.1, with our DFT code for the band edges and the permittivity, and pydefect 0.10.1 for the correction", "known_error": "This sort of defect wasn't checked systematically, but donors' levels deeper than 0.1 eV were 0.4 eV from measured ones on average, and anion vacancies' 0.6 eV; any level at which the 4f shell of Nd gains or loses an electron is missing, and so is any charge that needs one; formation energies were 0.5 eV off for Schottky and Frenkel pairs, nearly all in halides, and a like calculation of neutral oxygen vacancies was 0.8 eV off."}, "notes": ["Charges from +2 to 0 were calculated, in a supercell of 56 atoms whose images lie 10.2 Å apart. There, at one mean-value k-point, away from Γ, VASP relaxed eleven defect structures with PBEsol, and then, with r²SCAN, the best at each charge that the defect held. A relaxation stops, often at its first step in the second functional, once it is predicted to gain under 4 meV more in the first or 8 meV in the second, and that gain is counted. One that runs out of steps may have up to 50 meV left. The size correction (after Kumagai and Oba) uses a static permittivity of 7.2 to 9.7 by axis.", "Each charge's spin was chosen at a k-point that splits degenerate levels, and in PBEsol unless another came close there, so a higher one may be the true one. Only the nearest neighbours are listed, so longer bonds may be left out. In such a compound of V, HSE06's gap may be too wide as well as too narrow, and the levels' depths err with it. The edges' error also passes into the formation energies of charged states, and of those with a shallow or localised carrier.", "The remaining notes are on the crystal's structure and ground state.", "r²SCAN puts Cu's and Ag's filled d levels too high, so such a compound's gap is typically 0.8 to 1.5 eV too narrow, and can close."], "caution": "Some of these results are doubtful; see the notes after them.", "structure": {"cell": {"a": 5.113, "c": 8.162}, "sites": [["Ag", "2a", 0, 0, 0], ["Zn", "2b", 0, 0, 0.5], ["V", "2c", 0, 0.5, 0.25], ["O", "8g", 0.1582, 0.2746, 0.3704]], "relaxed_in": "r²SCAN", "starting_structure": "a calculated one from the Alexandria database"}, "values": {"host_band_gap_eV": 3.77, "stable_charges": [2, 1, 0], "further_charges_may_be_stable": true, "transition_levels": [{"charges": "+2/+1", "above_valence_band_eV": 2.3, "below_conduction_band_eV": 1.46}, {"charges": "+1/0", "above_valence_band_eV": 2.79, "below_conduction_band_eV": 0.98}], "formation_energy_with_fermi_level_at_valence_band_top_eV": {"+2": -0.77, "+1": 1.54, "0": 4.32}, "formation_energy_with_fermi_level_in_mid_gap_eV": 3.0, "growth_for_these_energies": {"chemical_potentials_from_elements_at_0_K_eV": {"Nd": -9.4, "Ag": 0.0}, "in_equilibrium_with": ["the phases into which the crystal would decompose, in its place", "elemental Ag", "solid Ag₃VO₄ from the Materials Project", "solid Zn₃V₂O₈ from the Materials Project", "solid NdVO₄ from the Materials Project", "solid Zn₂V₂O₇ from the Materials Project"]}, "unpaired_electrons_outside_4f_shells": {"+2": 0, "+1": 1, "0": 2}, "capture_of_a_carrier": {"charge_before": 1, "captures": "hole", "zero_phonon_line_eV": 2.3, "relaxation_energy_eV": 0.54, "mean_phonon_energy_meV": 77, "huang_rhys_factor": 7.0, "classical_barrier_to_nonradiative_capture_eV": 1.43, "emission_peak_if_radiative_eV": 1.76, "emission_width_at_300_K_eV": 0.51}}, "ground_state": {"method": "r²SCAN", "program": "our DFT code", "energy_above_hull_meV_per_atom": 19, "magnetic_order": "none"}, "notes_on_the_results": {"notes": ["Aligned by the mean electrostatic potential, HSE06's valence-band top lies 0.79 eV below r²SCAN's, and its conduction-band bottom 0.55 eV above r²SCAN's, whose gap is 2.43 eV with the supercell's settings. Unless it is said below, a deep level stays put while those edges move, so its depth changes by that edge's shift.", "At a charge of +2, it has 6 O at 2.33 to 2.57 Å, where Ag had 4 O at 2.35 Å, and lies 0.5 Å off the site. At a charge of +1, with one unpaired electron and 82% of the atoms' spin on two V, it has 6 O at 2.32 to 2.54 Å, where Ag had 4 O at 2.35 Å, and lies 0.6 Å off the site. At a charge of 0, with two unpaired electrons and 82% of the atoms' spin on two V, it has 6 O at 2.31 to 2.50 Å, where Ag had 4 O at 2.35 Å, and lies 0.7 Å off the site.", "By these energies the crystal can't form from O₂ at 1000 K and 1 bar (−1.10 eV for O), so, of the growths that its competing phases allow, the one that needs the least of that gas is taken, whether or not it is the best. These energies put the crystal 19 meV per atom above its competing phases of other formulas, which is within the functional's error, so it is taken as level with them, which narrows the chemical potentials' range or fixes them.", "At a charge of +1 the defect can capture a hole from the valence-band top, which frees 2.30 eV. The atoms then move, by 2.5 amu^½ Å in mass-weighted distance, and give 0.54 eV to phonons, so the emission peaks at 1.76 eV. Of that relaxation, 0.24 eV is the correction for the cell's size, mostly for the ions' polarisation beyond it. The motion and its forces are only those within the cell. By the forces that set off that motion, the phonons' mean energy is 77 meV, and so the Huang–Rhys factor is 7.0. That makes the band 0.48 eV wide at half its height in the cold, and 0.51 eV at 300 K. The two states' parabolas cross 1.4 eV up, which is the classical barrier to capture without light. Any error in HSE06's gap passes into these energies. Stiff modes rule the phonons' mean energy, so the Huang–Rhys factor is a lower bound. This isn't the light of a transition within Nd's own d or f shells, which wasn't calculated. The hole is taken from its band's edge, though by this method it first traps itself in this crystal, by 0.53 eV, which would lower the zero-phonon line by as much. In our tests in GaN, this method's emission peaks were 0.15 to 0.9 eV too low.", "The 4f electrons of Nd are held in the core, so any band edge, level or trapping that they would bring is left out. No run was made at a negative charge, since the search stops where PBEsol shows no level of the defect's own for more electrons, so such a state isn't ruled out.", "With the Fermi level less than 0.38 eV above the valence-band top its energy is below zero, so it would form until it had pushed the Fermi level back."]}, "run_times": {"this_property": ["Our DFT code, r²SCAN single point (7 atoms, 5×5×5 k-mesh): 8 s on 4 vCPUs (Intel Xeon).", "Our DFT code, HSE06 single point with band energies (7 atoms, 5×5×5 k-mesh, bands at 3 k-points): 27 s on 16 vCPUs (AMD EPYC).", "Our DFT code, r²SCAN single point with band energies (7 atoms, 6×6×6 k-mesh, bands at 4 k-points): 11 s on 4 vCPUs (Intel Xeon).", "Our DFT code, r²SCAN DFPT Γ-point phonons, permittivity and Born charges with their ground state (7 atoms, 128 k-points, further k-points of its own for the field's response): 17 s on 16 vCPUs (AMD EPYC).", "pydefect, finite-size charge corrections, 9 runs: 2 to 4 s each on 4 vCPUs (Intel Xeon), summing to 23 s.", "Its runs, timed or not, include those on the perfect crystal, and any on an element, but not those behind its hull of competing phases."]}}